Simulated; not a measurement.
{"formula": "KYCu2Sb2", "space_group": "P-3m1", "property": "band gap", "method": {"name": "HSE06, without phonons or spin–orbit coupling, but for the values that name the coupling", "program": "dft", "known_error": "In our tests HSE06 closed several narrow gaps, of up to 0.3 eV, and an optical one of 0.75 eV. A zero can also be false where the real crystal has a lower symmetry."}, "values": {"band_gap_eV": 0.0, "band_gap_with_spin_orbit_eV": 0.0}, "structure": {"cell": {"a": 4.397, "c": 9.001}, "sites": [["K", "1a", 0, 0, 0], ["Y", "1b", 0, 0, 0.5], ["Cu", "2d", "1/3", "2/3", 0.308], ["Sb", "2d", "1/3", "2/3", 0.7185]], "relaxed_in": "r²SCAN+rVV10", "starting_structure": "a calculated one from the Alexandria database"}, "ground_state": {"method": "r²SCAN+rVV10", "program": "dft", "energy_above_hull_meV_per_atom": 3, "band_gap_eV": 0.0, "band_gap_with_spin_orbit_eV": 0.0, "magnetic_order": "none"}, "notes_on_the_results": {"notes": ["When HSE06 is made self-consistent with spin–orbit coupling, there is still no gap."]}, "run_times": {"this_property": ["HSE06 single point with band energies (6 atoms, 108 k-points, bands at 2 k-points): 24 s on 16 vCPUs (Intel Xeon).", "r²SCAN+SOC single point with band energies (6 atoms, 243 k-points, with a search for the band edges over many further k-points): 13 s on 16 vCPUs (Intel Xeon).", "HSE06+SOC single point with band energies (6 atoms, 108 k-points, bands at 1 k-point): 2.2 min on 16 vCPUs (Intel Xeon).", "r²SCAN single point, 2 runs (6 atoms): 9 s (81 k-points) and 28 s (726 k-points) on 4 vCPUs (Intel Xeon).", "r²SCAN single point with band energies (6 atoms, 375 k-points, bands at 208 k-points): 30 s on 4 vCPUs (Intel Xeon).", "Together these used 50 vCPU-minutes."]}}